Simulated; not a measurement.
{"formula": "Zr3IrS", "space_group": "Cmcm", "property": "Bader charges", "method": {"name": "r²SCAN, with Bader's analysis of the density", "program": "our DFT code", "known_error": "In our tests on over 100 crystals, our DFT code's and VASP's mean charges of an element differed by 0.01 e in the median, and by about 0.3 e at most, in perchlorates, where our DFT code's match a calculation with all the electrons."}, "notes": ["A Bader charge is not an oxidation state: in a salt it's usually smaller, and in an alloy it also counts how the atoms share the space.", "Our own script averages the atoms' charges, and gives any maximum of the density on a bond between two like atoms of a non-metal or metalloid to those atoms.", "Electrons between the atoms, as in an electride, count as an atom's unless the density has a maximum there.", "The values leave out spin–orbit coupling."], "structure": {"cell": {"a": 3.52, "b": 11.934, "c": 9.412}, "sites": [["Zr", "4c", 0, 0.0744, 0.25], ["Zr", "8f", 0, 0.3502, 0.0728], ["Ir", "4c", 0, 0.7457, 0.25], ["S", "4a", 0, 0, 0]], "relaxed_in": "r²SCAN", "starting_structure": "a calculated one from the Open Quantum Materials Database"}, "values": {"mean_charges_e": {"Zr": 1.45, "Ir": -2.64, "S": -1.69}, "mean_basin_volumes_Å3": {"Zr": 15.9, "Ir": 29.9, "S": 21.3}}, "ground_state": {"method": "r²SCAN", "program": "our DFT code", "energy_above_hull_meV_per_atom": 10, "magnetic_order": "none"}, "run_times": {"this_property": ["Our DFT code, r²SCAN single point with Bader charges (10 atoms, 450 k-points): 43 s on 4 vCPUs (AMD EPYC)."]}}